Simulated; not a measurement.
{"formula": "Sr3Te4O11", "space_group": "P-1", "property": "Seebeck coefficient against doping and temperature", "of": {"carriers": "holes"}, "method": {"name": "Boltzmann equation at a constant relaxation time, on r²SCAN's bands with spin–orbit coupling", "program": "The DFT code and BoltzTraP2 26.3.1", "known_error": "In our only tests with gaps over 1 eV in r²SCAN, on three oxides and TiCoSb, whose gaps reach 2.2 eV, it fell short of all 14 measured coefficients, typically by a third. Our checks add no k-points between the lines that a note describes, so a value can occasionally be off by several times what they show, above all where many bands cross near an edge, as in a supercell."}, "notes": ["Each mass is that of one parabolic band with as many holes and the same conductivity or Seebeck coefficient.", "The values without an axis are for grains of all orientations side by side. In so low a symmetry the axes are the conductivity's principal ones, which are found anew at each doping and temperature.", "While one sign of carrier conducts, the coefficient depends on how the relaxation time changes with energy, and not on its length. The second set of values has scattering in proportion to the density of states, which in doped crystals missed measurements by more, nearly always falling short, and sometimes had the wrong sign.", "The highest power factor is sought among the dopings of 10¹⁷ to 10²¹ per cm³ that give the coefficient the carriers' own sign, and leave the Fermi level within 0.5 eV of the gap.", "Doping only moves the Fermi level in the static crystal's bands, which is crude at 10²¹ per cm³. Phonon drag and polarons are left out, and whether the crystal can be so doped or so heated isn't calculated.", "The remaining notes are on the crystal's structure and ground state.", "A measured crystal that otherwise matches it is reported with a distortion to a lower symmetry, which the calculated one lacks.", "The gap in r²SCAN is typically 20 to 30% too narrow, by our tests."], "caution": "Some of these results are doubtful; see the notes after them.", "values": {"net_doping_per_cm3": [1e+18, 1e+19, 1e+20, 1e+21], "seebeck_coefficient_microvolt_per_K": {"300 K": [719, 521, 324, 136], "600 K": [762, 564, 365, 162], "900 K": [771, 573, 374, 167]}, "seebeck_coefficient_with_scattering_by_density_of_states_microvolt_per_K": {"300 K": [679, 481, 287, 124], "600 K": [759, 561, 363, 168], "900 K": [776, 578, 379, 176]}, "seebeck_coefficient_by_axis_microvolt_per_K": {"best conducting": {"300 K": [728, 529, 332, 146], "600 K": [770, 571, 372, 168], "900 K": [776, 577, 378, 170]}, "second": {"300 K": [698, 500, 302, 106], "600 K": [737, 538, 339, 133], "900 K": [752, 554, 355, 148]}, "third": {"300 K": [686, 488, 290, 91], "600 K": [726, 528, 329, 122], "900 K": [751, 552, 353, 150]}}, "conductivity_over_relaxation_time_1e18_per_ohm_m_s": {"300 K": [0.0048, 0.048, 0.47, 3.8], "600 K": [0.0031, 0.031, 0.31, 2.8], "900 K": [0.0024, 0.024, 0.24, 2.1]}, "conductivity_over_relaxation_time_by_axis_1e18_per_ohm_m_s": {"best conducting": {"300 K": [0.011, 0.11, 1.1, 8.9], "600 K": [0.0075, 0.075, 0.74, 6.8], "900 K": [0.0059, 0.059, 0.58, 5.3]}, "second": {"300 K": [0.0024, 0.024, 0.23, 1.7], "600 K": [0.0013, 0.013, 0.12, 1.0], "900 K": [0.00086, 0.0086, 0.085, 0.71]}, "third": {"300 K": [0.0013, 0.013, 0.12, 0.85], "600 K": [0.00063, 0.0063, 0.061, 0.48], "900 K": [0.00042, 0.0041, 0.041, 0.34]}}, "fermi_level_below_the_valence_band_top_eV": {"300 K": [-0.16, -0.1, -0.04, 0.03], "600 K": [-0.38, -0.26, -0.14, -0.01], "900 K": [-0.6, -0.42, -0.24, -0.05]}, "conductivity_mass_in_electron_masses": {"300 K": [5.9, 5.9, 6.0, 7.4], "600 K": [9.0, 9.0, 9.1, 10], "900 K": [12, 12, 12, 13]}, "seebeck_mass_in_electron_masses": {"300 K": [5.7, 5.7, 5.7, 5.3], "600 K": [4.0, 4.0, 4.0, 3.4], "900 K": [2.9, 2.9, 2.8, 2.4]}, "highest_power_factor_over_relaxation_time_1e10_W_per_m_K2_s": {"300 K": 7.7, "600 K": 7.6, "900 K": 6.2}, "doping_at_that_power_factor_per_cm3": {"300 K": 6e+20, "600 K": 7e+20, "900 K": 7e+20}, "seebeck_coefficient_at_that_power_factor_microvolt_per_K": {"300 K": 181, "600 K": 197, "900 K": 203}, "gap_of_these_bands_eV": 3.6}, "structure": {"cell": {"a": 7.538, "b": 9.309, "c": 9.587, "alpha": 97.95, "beta": 109.67, "gamma": 101.83}, "sites": [["Sr", "2i", 0.1367, 0.4201, 0.1778], ["Sr", "2i", 0.2956, 0.5413, 0.6155], ["Sr", "2i", 0.3093, 0.0316, 0.1189], ["Te", "2i", 0.0139, 0.7521, 0.2736], ["Te", "2i", 0.0769, 0.8592, 0.7005], ["Te", "2i", 0.4596, 0.196, 0.547], ["Te", "2i", 0.4966, 0.6899, 0.0393], ["O", "2i", 0.0084, 0.9363, 0.8595], ["O", "2i", 0.0261, 0.649, 0.0989], ["O", "2i", 0.0474, 0.605, 0.3857], ["O", "2i", 0.1679, 0.2853, 0.4055], ["O", "2i", 0.1989, 0.7254, 0.7984], ["O", "2i", 0.2976, 0.3592, 0.8088], ["O", "2i", 0.3085, 0.8617, 0.3331], ["O", "2i", 0.3968, 0.3185, 0.1101], ["O", "2i", 0.4296, 0.1014, 0.8945], ["O", "2i", 0.4396, 0.597, 0.3732], ["O", "2i", 0.4795, 0.8091, 0.6243]], "relaxed_in": "r²SCAN", "starting_structure": "a measured one from the Crystallography Open Database"}, "ground_state": {"method": "r²SCAN", "program": "dft", "energy_above_hull_meV_per_atom": 0, "magnetic_order": "none"}, "notes_on_the_results": {"notes": ["The holes are so heavy that they may hop rather than move in bands, which the calculation assumes.", "The bands have a gap of 3.60 eV, against a gap of 3.62 eV without spin–orbit coupling.", "Within 0.3 eV of their top, the valence bands have maxima at a point near k = (0.18, −0.48, 0.29) (2 valleys) and at the zone-boundary point k = (0, 0.5, −0.5) (one valley, 0.06 eV lower). Here k is in the reciprocal axes of the conventional cell. Valleys with a barrier of under 15 meV between them count as one. Where two bands cross, the interpolation can make the crossing look like a valley.", "The sums count the calculated bands' states within 1.2 eV of the band edges, with BoltzTraP2's limit on the Fermi function's argument (fd._FD_XMAX) set to 60. For the second set, our script finds the mean squared velocity at each energy in bins of 0.005 meV, on up to eight randomly shifted k-meshes.", "BoltzTraP2 interpolated the bands from 561 k-points that symmetry leaves distinct, and misses further points near the edges by about 1 meV. The crystal's lattice planes lie up to 8.9 Å apart, so each k-point near a band edge was put on a line of 12 across the zone, at right angles to those planes. As a check, the sums were repeated with lines of half as many, and with a Fourier series that is smoother from one line to the next, each time with other random shifts. That changes the given tables of Seebeck coefficients and conductivities by 3% or less, with a coefficient's size taken as at least 86 μV/K and at most 500.", "The remaining notes are on the crystal's structure and ground state.", "The crystal's relaxation began in space group P1 with 36 atoms in the primitive cell, and ended within 0.03 Å of the higher symmetry of space group P-1."]}, "run_times": {"this_property": ["r²SCAN+SOC single point with band energies, 3 runs (36 atoms, 18 k-points): from 2.1 min (bands at 37 k-points) to 3.8 min (bands at 87 k-points) on 16 vCPUs (AMD EPYC), summing to 9.3 min.", "r²SCAN+SOC single point with band energies, 4 runs (36 atoms, 18 k-points, bands at 99 k-points): 5.1 to 10 min each on 16 vCPUs (Intel Xeon), summing to 29 min.", "BoltzTraP2, band interpolation and Boltzmann transport, 3 runs (36 atoms, 27 bands): from 19 s (561 irreducible k-points) to 22 s (282 irreducible k-points) on 4 vCPUs (AMD EPYC), summing to 62 s.", "BoltzTraP2, band interpolation and search for valleys (36 atoms, 27 bands, 171 irreducible k-points): 1 s on 4 vCPUs (AMD EPYC).", "Together these used 10 vCPU-hours."]}}